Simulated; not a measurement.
{"formula": "MnNiZn2", "space_group": "Fm-3m", "property": "relaxed structure and formation energy", "method": {"name": "r²SCAN", "program": "dft", "known_error": "On magnetic metals in our tests, it missed measured formation enthalpies by 0.08 eV per atom and volumes by 2% on average. Its competing phases and elements may have used any of our builds. Put on one zero, their energies agreed within 0.13 meV per atom in nine of ten, but about one magnetic run in fifty ended in another state."}, "notes": ["A learned potential took the relaxation's first steps, and DFT finished it. No distortion of lower symmetry was looked for, except any that an order of spins or orbitals brings, so the crystal may be unstable against one.", "The hull is built from a list of measured and predicted phases of these elements, in the same method. Most of those were relaxed by a learned potential and then loosely by DFT, which in a few left the potential's cell as it was.", "In our tests the cohesive energies of 22 transition metals missed by 0.4 eV per atom on average, and a compound carries its elements' errors in proportion.", "The states at the Fermi level are averaged over about 0.1 eV.", "The formation energy is relative to antiferromagnetic δ-Mn (lower in r²SCAN than its usual form), ferromagnetic fcc Ni and hcp Zn.", "Our list of phases has no other structure of this formula, so none was compared.", "r²SCAN can give a metal moments that are too large, or that the real one lacks, and can choose the wrong order."], "structure": {"cell": {"a": 5.876}, "sites": [["Mn", "4a", 0, 0, 0], ["Ni", "4b", 0.5, 0.5, 0.5], ["Zn", "8c", 0.25, 0.25, 0.25]], "relaxed_in": "r²SCAN", "before_relaxation": {"source": "a calculated one from the Open Quantum Materials Database", "space_group": "Fm-3m", "cell": {"a": 5.878}, "sites": [["Mn", "4a", 0, 0, 0], ["Ni", "4b", 0.5, 0.5, 0.5], ["Zn", "8c", 0.25, 0.25, 0.25]]}}, "values": {"formation_energy_eV_per_atom": -0.181, "energy_above_hull_meV_per_atom": 24, "cohesive_energy_eV_per_atom": 2.89, "band_gap_eV": 0.0, "states_at_fermi_level_per_eV_per_atom": 0.36, "unenhanced_sommerfeld_coefficient_mJ_per_K2_per_mol_of_atoms": 0.85, "density_g_per_cm3": 8.0, "volume_Å3_per_atom": 12.68, "magnetic_order": "ferromagnetic", "kind_of_order_is_decided_in_this_method": true, "net_moment_μB_per_formula_unit": 3.81, "dimensions_of_bonding": 3, "is_polar": false, "nearest_neighbours_Å": {"Mn–Zn": 2.54, "Ni–Zn": 2.54}, "neighbours": {"Mn": "8 Zn at 2.54 Å and 6 Ni at 2.94 Å", "Ni": "8 Zn at 2.54 Å and 6 Mn at 2.94 Å", "Zn": "4 Mn at 2.54 Å, 4 Ni at 2.54 Å and 6 Zn at 2.94 Å"}, "lowest_mixture_of_other_formulas": [{"formula": "Ni16Zn53", "space_group": "Cmce", "share_of_atoms": 0.5, "formation_energy_eV_per_atom": -0.201, "structure_is_from": "the Materials Project"}, {"formula": "MnNi", "space_group": "Pm-3m", "share_of_atoms": 0.268, "formation_energy_eV_per_atom": -0.292, "structure_is_from": "the Materials Project"}, {"formula": "MnZn", "space_group": "Pm-3m", "share_of_atoms": 0.232, "formation_energy_eV_per_atom": -0.111, "structure_is_from": "the Materials Project"}], "energy_above_that_mixture_meV_per_atom": 24}, "run_times": {"relaxation_and_ground_state": ["The learned potential PET-OMat, first guess at the structure, which DFT may not use (4 atoms): 9 s on 4 vCPUs (AMD EPYC).", "r²SCAN single point, 8 runs (spin-polarised): from 7 s (4 atoms, 6×6×6 k-mesh) to 47 s (16 atoms, 216 k-points, light settings) on 4 vCPUs (Intel Xeon), summing to 2.0 min.", "r²SCAN single point, 3 runs (16 atoms, spin-polarised): from 19 s (256 k-points, light settings) to 34 s (432 k-points) on 16 vCPUs (Intel Xeon), summing to 72 s.", "r²SCAN relaxation (4 atoms, 9×9×9 k-mesh, spin-polarised, 4 steps): 9 s on 4 vCPUs (Intel Xeon).", "r²SCAN relaxation, 4 runs (spin-polarised): from 12 s (4 atoms, 16×16×16 k-mesh, 5 steps) to 34 s (16 atoms, 200 k-points, 6 steps) on 16 vCPUs (Intel Xeon), summing to 85 s.", "r²SCAN single point with band energies (4 atoms, 16×16×16 k-mesh, bands at 145 k-points, spin-polarised): 14 s on 4 vCPUs (Intel Xeon).", "Together these used 52 vCPU-minutes."]}}